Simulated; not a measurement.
{"formula": "ScAg", "space_group": "Pm-3m", "property": "relaxed structure and ground state", "method": {"name": "vdW-DF2", "program": "VASP 6.6.1", "in_general": "The crystal is relaxed with density functional theory in VASP, a plane-wave PAW code, using vdW-DF2, a nonlocal van der Waals functional, with spin. DFT starts from a learned potential's guess (PET-MAD or PET-OMat) where that lies near the starting structure, and from the starting structure too where the guess goes far. A few collinear magnetic orders are tried wherever a moment survives, and the relaxation keeps the starting symmetry unless such an order lowers it. All this is at 0 K, for perfectly ordered crystals, without zero-point energy, spin–orbit coupling or a Hubbard U. VASP gives the energies, forces and stresses, and our own optimiser moves the atoms and the cell, with the stress corrected for the finite cutoff."}, "structure": {"cell": {"a": 3.507}, "sites": [["Sc", "1a", 0, 0, 0], ["Ag", "1b", 0.5, 0.5, 0.5]], "relaxed_in": "vdW-DF2", "starting_structure": "a measured one from the Crystallography Open Database", "before_relaxation": {"space_group": "Pm-3m", "cell": {"a": 3.412}, "sites": [["Sc", "1a", 0, 0, 0], ["Ag", "1b", 0.5, 0.5, 0.5]]}}, "values": {"volume_Å3_per_atom": 21.58, "density_g_per_cm3": 5.88, "formation_energy_eV_per_atom": -0.289, "band_gap_eV": 0.0, "magnetic_order": "none"}, "measured": ["Measured at an unlisted temperature: a = 3.412 Å (Transactions of the Metallurgical Society of AIME 224, 1082, 1962; COD 1509537). The relaxed volume is 8.6% larger."], "notes_on_the_results": {"notes": ["Relaxed ScAg: space group Pm-3m, 2 atoms in the primitive cell, 21.58 Å³ per atom, 5.88 g/cm³", "Neighbours: Sc has 8 Ag at 3.04 Å and 6 Sc at 3.51 Å. Ag has 8 Sc at 3.04 Å and 6 Ag at 3.51 Å.", "Formation energy: −0.289 eV per atom, from hcp Sc (space group P6_3/mmc) and fcc Ag (space group Fm-3m).", "Magnetism: no moments. No lower state came from starting with parallel or opposed spins.", "Band gap (vdW-DF2): none, so it is a metal. The density of states at the Fermi level, averaged over about 0.1 eV, is 0.82 per eV per atom."]}, "run_times": {"this_calculation": ["VASP, vdW-DF2 single point, 7 runs (light settings): from 12 s (2 atoms, 1,024 k-points) to 75 s (4 atoms, 512 k-points, spin-polarised) on 16 vCPUs, summing to 4.3 min.", "The learned potential PET-OMat, finite-difference Hessian to precondition DFT's relaxation, 2 runs (2 atoms): 7 s each on 4 vCPUs (Intel Xeon).", "VASP, vdW-DF2 relaxation, 2 runs (2 atoms, 3 steps): 34 s (1,024 k-points) and 79 s (2,916 k-points) on 16 vCPUs.", "VASP, vdW-DF2 single point with band energies (2 atoms, 11×11×11 k-mesh, bands at 118 k-points): 25 s on 16 vCPUs (AMD EPYC).", "Together these used 1.8 vCPU-hours."]}}